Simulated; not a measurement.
{"formula": "RhPd2Pt", "space_group": "P4/mmm", "property": "magnetic ground state among collinear orders", "method": {"name": "r²SCAN", "program": "dft", "known_error": "On metals with no moment on V to Ni or in an f shell in our tests, it told rightly whether a magnet has a net moment or is an antiferromagnet in 4 of 7, gave moments to 7 of 18 that have no magnetic order, and made weak magnets' moments several times too large. Its competing phases and elements may have used any of our builds. Put on one zero, their energies agreed within 0.13 meV per atom in nine of ten, but about one magnetic run in fifty ended in another state."}, "notes": ["The moments are spins alone, and a site's is that within a sphere whose radius is about 0.4 of its atom's shortest bond.", "The values with spin–orbit coupling rest on a further run, with no atom moved and the spins started along c. All the others leave it out.", "The magnetic orders were compared without spin–orbit coupling, which is strong on Rh, and can change which is lowest.", "r²SCAN can give a metal moments that are too large, or that the real one lacks, and can choose the wrong order."], "caution": "Some of these results are doubtful; see the notes after them.", "structure": {"cell": {"a": 3.876, "c": 3.946}, "sites": [["Rh", "1a", 0, 0, 0], ["Pd", "2e", 0, 0.5, 0.5], ["Pt", "1c", 0.5, 0.5, 0]], "relaxed_in": "r²SCAN", "starting_structure": "a calculated one from the Alexandria database"}, "values": {"magnetic_order": "ferromagnetic", "kind_of_order_is_decided_in_this_method": true, "net_moment_μB_per_formula_unit": 2.45, "magnetisation_T": 0.48, "site_moments_μB": {"Rh": 1.09, "Pd": 0.48, "Pt": 0.49}, "spin_polarisation_at_fermi_level_percent": -38, "with_spin_orbit": {"sizes_of_spin_moments_μB": {"Rh": 0.91, "Pd": 0.39, "Pt": 0.36}, "net_spin_moment_μB_per_formula_unit": 1.98}, "without_it_on_the_same_k_points": {"sizes_of_spin_moments_μB": {"Rh": 1.1, "Pd": 0.48, "Pt": 0.49}, "net_spin_moment_μB_per_formula_unit": 2.47}, "list_of_orders": [{"order": "parallel spins", "energy_meV_per_magnetic_atom": 0}, {"order": "spins opposed in all of the Rh–Rh pairs at 3.94 Å (0.5 μB on Rh, no moment on Pd and 0.1 μB on Pt)", "energy_meV_per_magnetic_atom": 31}, {"order": "no moments", "energy_meV_per_magnetic_atom": 38}]}, "ground_state": {"method": "r²SCAN", "program": "dft", "energy_above_hull_meV_per_atom": 60}, "notes_on_the_results": {"notes": ["By their coarse meshes of k-points, the list's energies can be several meV off.", "The polarisation is averaged over about 0.1 eV, and is negative since it favours the minority spin.", "This is the lowest state found from 11 collinear starts. The list's distances and energies, per Rh, are from rougher runs with fewer k-points, on the structure relaxed from parallel spins. With the two compared states relaxed and with the full k-points, the best other state lies 7.5 meV per Rh higher.", "The best other state, which lay at +31 meV per Rh in the rougher runs, has relaxed into a structure that differs from the ground state's by a strain of up to 1.9%. A start with parallel spins that is relaxed from there reaches no clearly lower form."]}}